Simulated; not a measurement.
{"formula": "Ta2Ge", "space_group": "I4/mcm", "property": "surface energy and work function", "of": {"face": "(1 1 0)", "termination": "half a plane of Ge, with Ta at 0.79 Å beneath it as cut"}, "method": {"name": "r²SCAN on a slab", "program": "dft", "known_error": "In our r²SCAN tests, work functions were 0.2 eV too low on average and up to 0.7 (37 faces of 16 crystals), and five elements' mean surface energies within 21% of measurement; compounds' are untested."}, "notes": ["The surface stress is rough: in our test on one face of a metal, it went from 0.8 to 1.9 N/m with the mesh and the thickness.", "The cut leaves half of one plane on each side, and a face that ends in a whole plane can have very different values.", "The slab is bare and stoichiometric. A learned potential (PET-OMat) chose its cut and starting positions, from which r²SCAN relaxed it. A reconstruction may have been missed, and no other thickness was tried.", "The values leave out spin–orbit coupling."], "structure": {"cell": {"a": 6.194, "c": 5.234}, "sites": [["Ta", "8h", 0.1604, 0.6604, 0], ["Ge", "4a", 0, 0, 0.25]], "relaxed_in": "r²SCAN", "starting_structure": "a calculated one from the Alexandria database", "slab": {"atoms": 24, "thickness_A": 17.5, "surface_cell": {"a": 5.1, "b": 5.1, "gamma": 118.3}}}, "values": {"surface_energy_J_per_m2": 2.63, "work_function_eV": 5.09, "tensile_surface_stress_averaged_over_directions_N_per_m": 4.6, "outer_atoms_move_out_from_slab_middle_A": {"Ge": -0.05}}, "ground_state": {"method": "r²SCAN", "program": "dft", "energy_above_hull_meV_per_atom": 59, "magnetic_order": "none"}, "notes_on_the_results": {"notes": ["The cut breaks 34.9 Ta–Ge (2.67 Å), 26.2 Ta–Ta (3.05 to 3.29 Å) and 8.7 Ge–Ge (2.62 Å) bonds per nm², for the two new faces together.", "Another cut of this face gives 2.63 J/m², as the mean of its two sides.", "The remaining notes are on the crystal's structure and ground state.", "Another structure of this formula, one from OQMD in space group Pnma, lies 53 meV per atom below the crystal."]}, "run_times": {"this_property": ["The learned potential PET-OMat, first guess at the structure, which DFT may not use (6 atoms): 9 s on 4 vCPUs (Intel Xeon).", "The learned potential PET-OMat, screening and relaxations of candidate slabs, 3 runs (at most 112 atoms): from 38 s (1 face) to 2.2 min (13 faces) on 16 vCPUs, summing to 3.6 min.", "r²SCAN relaxation in a fixed cell, 4 runs (cell with vacuum): from 33 s (24 atoms, 64 k-points, 5 steps) to 49 s (24 atoms, 64 k-points, 6 steps) on 16 vCPUs, summing to 2.8 min.", "r²SCAN single point, 5 runs: from 30 s (6 atoms, 2,233 k-points) to 45 s (24 atoms, 121 k-points, cell with vacuum) on 16 vCPUs (AMD EPYC), summing to 3.1 min.", "r²SCAN single point, 2 runs (6 atoms): 33 s (1,815 k-points) and 36 s (2,057 k-points) on 4 vCPUs (AMD EPYC).", "Together these used 2.6 vCPU-hours.", "These runs were for 4 cuts of its faces together."]}}